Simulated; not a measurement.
{"formula": "YAl8", "space_group": "I4/mmm", "property": "orbital make-up of the electronic states", "method": {"name": "r²SCAN, with Löwdin's projections of the states", "program": "our DFT code", "known_error": "In our tests on 61 crystals, our DFT code and VASP agreed within 0.05 eV on a centre and 1 point on a share nine times in ten, but another choice of orbitals often changes a share by 10 to 60% of itself, and typically moves a centre by 0.1 eV, or by 0.3 for an early metal's d and 0.7 for a metal's p."}, "notes": ["Our DFT code projects the states on free atoms' orbitals, made orthogonal by Löwdin's method, and our own script averages over energy, so counts and shares are approximate.", "A shell's centre is the mean energy of the middle 80% of its filled states, over all its element's atoms, and its marks are the means around their 10% and 90% points. Its count includes its share of the bonds, so a formally empty shell has one too.", "Energies are from the Fermi level, and states are counted down to −17 eV. A shell may have gaps between its marks, so its centre is a mean and needn't be a level. Weight in a distant band can pull a mark far out, and the centre too.", "Densities of states are of both spins, and are converged to about 5%, except beside narrow peaks and in dips. Those at the Fermi level are averaged over about 0.1 eV, so beside a steep edge they take in its tail.", "The rest of the states lies in shells that aren't named, such as most elements' outer s, or in no orbital, as between the atoms. Most metals' empty p shells aren't projected on, so their neighbours' counts and shares take in part of that weight.", "The d shell of Y is wide enough to take in part of the neighbours' states, so its weight in the filled states and at the Fermi level can be too high."], "values": {"filled_shells": {"Y 4d": {"electrons_per_atom": 2.6, "centre_eV": -2.55, "lower_mark_eV": -5.9, "upper_mark_eV": -0.5}, "Al 3p": {"electrons_per_atom": 2.0, "centre_eV": -4.14, "lower_mark_eV": -8.5, "upper_mark_eV": -0.9}}, "states_at_the_fermi_level_per_eV_per_atom": 0.41, "mean_states_per_eV_per_atom_in_ranges_from_the_fermi_level": {"−1.5 to 0 eV": 0.37, "−0.3 to 0 eV": 0.41, "0 to 0.3 eV": 0.45, "0 to 1.5 eV": 0.5}, "shares_at_the_fermi_level_percent": {"Al 3p": 54, "Y 4d": 16, "the rest": 30}, "states_at_the_fermi_level_per_eV_per_atom_of_its_element": {"Y 4d": 0.6, "Al 3p": 0.25}}, "structure": {"cell": {"a": 8.776, "c": 4.149}, "sites": [["Y", "2a", 0, 0, 0], ["Al", "8h", 0.3214, 0.3214, 0], ["Al", "8i", 0.3445, 0, 0]], "relaxed_in": "r²SCAN", "starting_structure": "a calculated one from the Alexandria database"}, "ground_state": {"method": "r²SCAN", "program": "our DFT code", "energy_above_hull_meV_per_atom": 123, "magnetic_order": "none"}, "notes_on_the_results": {"notes": ["Within 1.5 eV of the Fermi level the density of states, per eV and atom and averaged over about 0.1 eV, is highest (0.66) at +1.45 eV. Within 1.5 eV of the Fermi level it is lowest (0.31) at −0.80 eV."]}, "run_times": {"this_property": ["Our DFT code, r²SCAN single point with density of states (9 atoms, 10×10×10 k-mesh, 18×18×18 k-mesh for the density of states): 21 s on 16 vCPUs (Intel Xeon)."]}}